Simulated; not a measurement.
{"formula": "BaRuO3", "space_group": "R-3m", "property": "surface energy and band edges", "of": {"face": "(1 0 -1 1)", "termination": "half a plane of BaO, with Ba at 1.07 Å beneath it as cut"}, "method": {"name": "r²SCAN on a slab", "program": "dft", "known_error": "Magnets with a gap are untested, and on ten faces of other crystals ionisation energies were on average 0.8 eV too low in r²SCAN and 0.4 eV off in HSE06, and up to 1.7 and 1.1 too low."}, "notes": ["The slab was started in the crystal's magnetic order, and no other was tried at the face.", "The moments are sizes, for each element's outermost atoms, however deep those lie. Each is within a sphere whose radius is about 0.4 of its atom's shortest bond, so a change in that bond at the face changes the value by that alone.", "The cut leaves half of one plane on each side, and a face that ends in a whole plane can have very different values.", "The cut breaks 28.1 Ba–O (2.88 to 3.01 Å) and 2.3 Ru–O (1.99 Å) bonds per nm², for the two new faces together.", "The slab's atoms weren't shaken in DFT, so any distortion that orders the orbitals at the face may have been missed. In our tests with a U on six faces whose ions have a choice of orbitals, shaking lowered two surface energies, by 12 and 23%.", "The slab is bare and stoichiometric. A learned potential (PET-OMat) chose its cut and starting positions, from which r²SCAN relaxed it, with its middle held. A reconstruction may have been missed.", "The remaining notes are on the crystal's structure and ground state.", "A real form can lie above another if it is made at high pressure or temperature. DFT can also misrank two forms, as r²SCAN puts rutile above anatase, and hcp Co above bcc.", "r²SCAN can choose the wrong magnetic order, or give one to a crystal that really has none."], "caution": "The crystal's structure or ground state is in some doubt; see the notes after the results.", "values": {"surface_energy_J_per_m2": 0.82, "ionisation_energy_eV": 2.92, "electron_affinity_eV": 2.56, "gap_at_face_eV": 0.36, "tensile_surface_stress_averaged_over_directions_N_per_m": 0.6, "outer_atoms_move_out_from_slab_middle_A": {"O": -0.25, "Ba": -0.33}, "moment_within_spheres_of_topmost_atoms_μB": {"Ru": 1.08}, "their_moment_within_spheres_in_the_crystal_μB": {"Ru": 0.98}}, "structure": {"cell": {"a": 5.755, "c": 21.702}, "sites": [["Ba", "3a", 0, 0, 0], ["Ba", "6c", 0, 0, 0.2191], ["Ru", "3b", 0, 0, 0.5], ["Ru", "6c", 0, 0, 0.3837], ["O", "9e", 0.5, 0, 0], ["O", "18h", 0.1554, 0.8446, 0.5598]], "relaxed_in": "r²SCAN", "starting_structure": "a calculated one from the Materials Project", "slab": {"atoms": 150, "thickness_A": 24.3, "surface_cell": {"a": 5.75, "b": 14.84, "gamma": 90.0}}}, "ground_state": {"method": "r²SCAN", "program": "dft", "energy_above_hull_meV_per_atom": 6, "magnetic_order": "antiferromagnetic"}, "notes_on_the_results": {"notes": ["A calculation of the band edges in HSE06 failed.", "Another cut of this face gives 0.82 J/m², as the mean of its two sides.", "The remaining notes are on the crystal's structure and ground state.", "The crystal lies 6 meV per atom above another structure of this formula, one from the Materials Project in space group P6_3/mmc.", "Without a U, the gap in r²SCAN of a compound with moments on an open d shell can be several times too narrow.", "The ground state leaves out spin–orbit coupling, which is strong on Ru, and can change or remove the moments, and with them the order and any gap."]}, "run_times": {"this_property": ["The learned potential PET-OMat, first guess at the structure, which DFT may not use (15 atoms): 7 s on 4 vCPUs (AMD EPYC).", "The learned potential PET-OMat, screening and relaxations of candidate slabs, 4 runs: from 2.1 min (at most 96 atoms, 1 face) to 6.8 min (at most 96 atoms, 12 faces) on 16 vCPUs (AMD EPYC), summing to 17 min.", "r²SCAN single point, 21 runs (spin-polarised): from 52 s (30 atoms, 25 k-points, cell with vacuum) to 1.9 h (75 atoms, 60 k-points, cell with vacuum) on 16 vCPUs (AMD EPYC), summing to 3.7 h.", "r²SCAN single point, 4 runs (spin-polarised): from 25 s (15 atoms, 5×5×5 k-mesh) to 2.9 min (15 atoms, 175 k-points) on 4 vCPUs (AMD EPYC), summing to 5.8 min.", "r²SCAN single point (150 atoms, 10 k-points, spin-polarised, cell with vacuum): 27 min on 32 vCPUs (AMD EPYC).", "r²SCAN relaxation in a fixed cell, 8 runs (spin-polarised, cell with vacuum): from 3.5 min (45 atoms, 16 k-points, 6 steps) to 53 min (75 atoms, 12 k-points, 8 steps) on 16 vCPUs, summing to 2.9 h.", "r²SCAN relaxation in a fixed cell, 2 runs (8 k-points, spin-polarised, cell with vacuum): 2.7 h (150 atoms, 9 steps) and 2.9 h (90 atoms, 8 steps) on 32 vCPUs (AMD EPYC).", "r²SCAN single point with band energies, 4 runs (spin-polarised, cell with vacuum): from 2.9 min (45 atoms, 25 k-points, bands at 12 k-points) to 26 min (75 atoms, 25 k-points, bands at 26 k-points) on 16 vCPUs (AMD EPYC), summing to 64 min.", "r²SCAN single point with band energies, 2 runs (15 atoms, bands at 1 k-point, spin-polarised): 30 s (49 k-points) and 51 s (108 k-points) on 4 vCPUs (AMD EPYC).", "r²SCAN single point with band energies (150 atoms, 10 k-points, bands at 18 k-points, spin-polarised, cell with vacuum): 52 min on 32 vCPUs (AMD EPYC).", "HSE06 single point with band energies (15 atoms, 49 k-points, bands at 2 k-points, spin-polarised): 4.8 min on 16 vCPUs (Intel Xeon).", "HSE06 single point, 3 runs (spin-polarised, cell with vacuum): from 22 min (30 atoms, 9 k-points) to 2.8 h (45 atoms, 9 k-points) on 16 vCPUs (AMD EPYC), summing to 4.0 h.", "r²SCAN relaxation in a fixed cell, with its SCF unconverged (90 atoms, 8 k-points, spin-polarised, cell with vacuum): 27 min on 16 vCPUs (AMD EPYC).", "HSE06 single point, with its SCF unconverged (90 atoms, 6 k-points, spin-polarised, cell with vacuum): 19 min on 32 vCPUs (AMD EPYC).", "HSE06 single point, with its SCF unconverged, 2 runs (45 atoms, 6 k-points, spin-polarised, cell with vacuum): 4.3 to 14 min each on 16 vCPUs (AMD EPYC).", "HSE06 single point, unfinished (90 atoms, 6 k-points, spin-polarised, cell with vacuum): 10 h on 32 vCPUs (AMD EPYC).", "Together these used 755 vCPU-hours.", "These runs were for 5 cuts of its faces together."]}}